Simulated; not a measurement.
{"formula": "BaCo4InO7", "space_group": "P1", "property": "Bader charges", "method": {"name": "r²SCAN+U (U = 2.3 eV on Co), with Bader's analysis of the density", "program": "our DFT code", "known_error": "In our tests on over 100 crystals, our DFT code's and VASP's mean charges of an element differed by 0.01 e in the median, and by about 0.3 e at most, in perchlorates, where our DFT code's match a calculation with all the electrons."}, "notes": ["Sites are numbered by element in the order of the structure's list, and are given only where an element's atoms differ by 0.05 e or more.", "A Bader charge is not an oxidation state: in a salt it's usually smaller, and in an alloy it also counts how the atoms share the space.", "Our own script averages the atoms' charges, and gives any maximum of the density on a bond between two like atoms of a non-metal or metalloid to those atoms.", "The remaining notes are on the crystal's structure and ground state.", "In our tests on oxides, the gap in r²SCAN with a U missed measured ones by 0.5 eV on average, and was about as often too wide as too narrow.", "r²SCAN+U can choose the wrong magnetic order, or give one to a crystal that really has none.", "With a U, an order of the d orbitals can distort a crystal far more than it really does."], "caution": "The crystal's structure or ground state is in some doubt; see the notes after the results.", "structure": {"cell": {"a": 6.215, "b": 6.236, "c": 10.156, "alpha": 90.29, "beta": 90.16, "gamma": 119.88}, "sites": [["Ba", "1a", 0, 0, 0], ["Ba", "1a", 0.3281, 0.6735, 0.5052], ["Co", "1a", 0.0117, 0.498, 0.8145], ["Co", "1a", 0.3216, 0.1593, 0.3152], ["Co", "1a", 0.4831, 0.9994, 0.8149], ["Co", "1a", 0.5051, 0.5236, 0.8196], ["Co", "1a", 0.6574, 0.3375, 0.5647], ["Co", "1a", 0.6698, 0.3347, 0.0654], ["Co", "1a", 0.8175, 0.6835, 0.3151], ["Co", "1a", 0.8534, 0.1817, 0.3157], ["In", "1a", 0.3238, 0.6789, 0.1246], ["In", "1a", 0.9985, 0.9971, 0.6232], ["O", "1a", 0.0056, 0.4437, 0.0039], ["O", "1a", 0.1391, 0.8365, 0.2319], ["O", "1a", 0.154, 0.8232, 0.7419], ["O", "1a", 0.1833, 0.3711, 0.2665], ["O", "1a", 0.1983, 0.3478, 0.7405], ["O", "1a", 0.3219, 0.1103, 0.5026], ["O", "1a", 0.4469, 0.0005, 0.0033], ["O", "1a", 0.541, 0.5504, 0.0022], ["O", "1a", 0.6609, 0.8676, 0.2483], ["O", "1a", 0.664, 0.3473, 0.7592], ["O", "1a", 0.6709, 0.3354, 0.2595], ["O", "1a", 0.6879, 0.8545, 0.7612], ["O", "1a", 0.7731, 0.6719, 0.5034], ["O", "1a", 0.8685, 0.2032, 0.5024]], "relaxed_in": "r²SCAN+U (U = 2.3 eV on Co)", "starting_structure": "a calculated one from the Materials Project"}, "values": {"mean_charges_e": {"Ba": 1.61, "Co": 1.36, "In": 1.98, "O": -1.29}, "charges_of_unlike_sites_e": {"Co1": 1.29, "Co2": 1.29, "Co3": 1.28, "Co4": 1.55, "Co5": 1.31, "Co6": 1.3, "Co7": 1.29, "Co8": 1.55, "O1": -1.32, "O2": -1.32, "O3": -1.31, "O4": -1.26, "O5": -1.26, "O6": -1.32, "O7": -1.32, "O8": -1.27, "O9": -1.26, "O10": -1.26, "O11": -1.25, "O12": -1.28, "O13": -1.32, "O14": -1.28}, "mean_basin_volumes_Å3": {"Ba": 24.0, "Co": 10.4, "In": 11.7, "O": 13.3}}, "ground_state": {"method": "r²SCAN+U", "program": "our DFT code", "energy_above_hull_meV_per_atom": 17, "magnetic_order": "ferrimagnetic"}, "notes_on_the_results": {"notes": ["The remaining notes are on the crystal's structure and ground state.", "The crystal's relaxation moved far from the starting structure.", "The crystal's relaxation began in space group P6_3mc with 26 atoms in the primitive cell, and didn't keep that symmetry.", "Its opposed Co moments are equal, as in an antiferromagnet, and it counts as ferrimagnetic only because no symmetry relates their sites."]}, "run_times": {"this_property": ["Our DFT code, r²SCAN+U single point with Bader charges (26 atoms, 120 k-points, spin-polarised): 2.5 min on 16 vCPUs (AMD EPYC)."]}}